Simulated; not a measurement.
{"formula": "ZnSiO3", "space_group": "C2/c", "property": "point defect", "of": {"defect": "F on O's site", "site": ["O", "8f", 0.1207, 0.2606, 0.1253]}, "method": {"name": "r²SCAN supercell at one k-point, searched from several starting structures in PBEsol, corrected for its size, and set against HSE06's band edges", "program": "VASP 6.6.1, with our DFT code for the band edges and the permittivity, and pydefect 0.10.1 for the correction", "known_error": "Twenty donors' levels were 0.15 eV from measured ones on average, but the seven deeper than 0.1 eV were 0.4 off and the worst 1.4; formation energies were 0.5 eV off for Schottky and Frenkel pairs, nearly all in halides, and a like calculation of neutral oxygen vacancies was 0.8 eV off."}, "notes": ["Charges from +1 to −1 were calculated, in a supercell of 80 atoms whose images lie 9.8 Å apart. There, at one mean-value k-point, away from Γ, VASP relaxed twelve defect structures with PBEsol, and then, with r²SCAN, the best at each charge that the defect held. A relaxation stops, often at its first step in the second functional, once it is predicted to gain under 4 meV more in the first or 8 meV in the second, and that gain is counted. One that runs out of steps may have up to 50 meV left. The size correction (after Kumagai and Oba) uses a static permittivity of 6.1 to 9.9 by axis. Of three sites it is on the one that is lowest at a charge of +1, by 0.04 and 0.89 eV in PBEsol. Its other charges were started only there, and on another site its levels may differ.", "The remaining notes are on the crystal's structure and ground state.", "The measured crystal that matches it was made under high pressure, and may be only metastable at normal pressure.", "The gap in r²SCAN is typically 20 to 30% too narrow, by our tests."], "caution": "Some of these results are doubtful; see the notes after them.", "values": {"host_band_gap_eV": 5.54, "stable_charges": [1, 0, -1], "transition_levels": [{"charges": "+1/0", "above_valence_band_eV": 4.49, "below_conduction_band_eV": 1.06, "kind": "electron localised at the defect"}, {"charges": "0/-1", "above_valence_band_eV": null, "below_conduction_band_eV": null}], "formation_energy_with_fermi_level_at_valence_band_top_eV": {"+1": -2.8, "0": 1.68, "-1": 6.64}, "formation_energy_with_fermi_level_in_mid_gap_eV": -0.03, "growth_for_these_energies": {"favours_the_defect": "most", "chemical_potentials_from_elements_at_0_K_eV": {"F": -3.89, "O": -3.39}, "in_equilibrium_with": ["the phases into which the crystal would decompose, in its place", "elemental Zn", "solid SiO₂ from the Materials Project", "solid ZnF₂ from the Materials Project"]}, "unpaired_electrons": {"+1": 0, "0": 1, "-1": 0}, "capture_of_a_carrier": {"charge_before": 0, "captures": "hole", "zero_phonon_line_eV": 4.49, "relaxation_energy_eV": 1.45, "mean_phonon_energy_meV": 58, "huang_rhys_factor": 25.2, "classical_barrier_to_nonradiative_capture_eV": 1.58, "emission_peak_if_radiative_eV": 3.03, "emission_width_at_300_K_eV": 0.76}}, "structure": {"cell": {"a": 9.8, "b": 9.204, "c": 5.294, "beta": 111.72}, "sites": [["Zn", "4e", 0, 0.109, 0.25], ["Zn", "4e", 0, 0.766, 0.25], ["Si", "8f", 0.1976, 0.4154, 0.2334], ["O", "8f", 0.1207, 0.2606, 0.1253], ["O", "8f", 0.1231, 0.0865, 0.644], ["O", "8f", 0.1448, 0.4735, 0.4737]], "relaxed_in": "r²SCAN", "starting_structure": "a measured one from the Crystallography Open Database"}, "ground_state": {"method": "r²SCAN", "program": "our DFT code", "energy_above_hull_meV_per_atom": 28, "magnetic_order": "none"}, "notes_on_the_results": {"notes": ["Aligned by the mean electrostatic potential, HSE06's valence-band top lies 0.98 eV below r²SCAN's, and its conduction-band bottom 0.37 eV above r²SCAN's, whose gap is 4.19 eV with the supercell's settings. Unless it is said below, a deep level stays put while those edges move, so its depth changes by that edge's shift.", "At the level (+1/0) the electron is localised on a single Zn (one with 1 F and 3 O neighbours). Its energy is taken from the orbital that it fills, in the distorted cell with that orbital empty, since r²SCAN would spread it out, and moves with the conduction-band bottom from r²SCAN to HSE06. The level (0/−1) isn't settled, since if the localised electron comes out too deep, it comes out too near the conduction band. The crossing (+1/−1) doesn't depend on that, and lies 4.72 eV above the valence-band top.", "At a charge of +1, it has 1 Si at 1.65 Å, where O had 1 Si at 1.61 Å and 1 Zn at 1.91 Å (of which 1 Zn is now 2.15 Å away). At a charge of −1, it has 1 Si at 1.87 Å and 1 Zn at 2.21 Å, where O had 1 Si at 1.61 Å and 2 Zn at 1.91 to 2.09 Å (of which 1 Zn is now 2.80 Å away), and lies 1.2 Å off the site. At a charge of 0 the defect has the localised electron. 55% of its orbital is on one Zn, with 21% in all on three O nearby. The Zn's 3 bonds to O, of 1.89 to 1.96 Å, lengthen by between 0.12 and 0.17 Å, and its bond to F, of 2.15 Å, lengthens by 0.41 Å. The Zn moves 0.30 Å relative to those neighbours.", "These energies put the crystal 28 meV per atom above its competing phases of other formulas, which is within the functional's error, so it is taken as level with them, which narrows the chemical potentials' range or fixes them.", "At a charge of 0 the defect can capture a hole from the valence-band top, which frees 4.49 eV. The atoms then move, by 3.7 amu^½ Å in mass-weighted distance, and give 1.45 eV to phonons, so the emission peaks at 3.03 eV. Of that relaxation, 0.42 eV is the correction for the cell's size, mostly for the ions' polarisation beyond it. The motion and its forces are only those within the cell. By the forces that set off that motion, the phonons' mean energy is 58 meV, and so the Huang–Rhys factor is 25. That makes the band 0.68 eV wide at half its height in the cold, and 0.76 eV at 300 K. The two states' parabolas cross 1.6 eV up, which is the classical barrier to capture without light. Any error in HSE06's gap passes into these energies. Stiff modes rule the phonons' mean energy, so the Huang–Rhys factor is a lower bound. The hole is taken from its band's edge, though by this method it first traps itself in this crystal, by 0.60 eV, which would lower the zero-phonon line by as much. In our tests in GaN, this method's emission peaks were 0.15 to 0.9 eV too low.", "These numbers aren't settled, and are only for information. Counted from the valence-band top, the runs put the level (0/−1) at 4.96 eV.", "F₂ and O₂ are taken as no richer than at 1000 K and 1 bar, and all else is at 0 K. With the Fermi level less than 2.80 eV above the valence-band top its energy is below zero, so it would form until it had pushed the Fermi level back.", "The charge 0 is stable by only 0.24 eV, which is within this method's error, so it may not be stable at all. Only the nearest neighbours are listed, so longer bonds may be left out. HSE06 often makes so wide a gap too narrow, by a few tenths of an eV or, in the widest, by over 2 eV, so levels may lie further from one edge or both than is given, and one just inside the true gap may be missed. The edges' error also passes into the formation energies of charged states, and of those with a shallow or localised carrier."]}, "run_times": {"this_property": ["Our DFT code, r²SCAN single point (20 atoms, 45 k-points): 14 s on 4 vCPUs (Intel Xeon Platinum 8259CL).", "Our DFT code, HSE06 single point with band energies (20 atoms, 24 k-points, bands at 1 k-point): 40 s on 16 vCPUs (AMD EPYC).", "Our DFT code, r²SCAN single point with band energies (20 atoms, 90 k-points, bands at 4 k-points): 15 s on 4 vCPUs (AMD EPYC).", "Our DFT code, r²SCAN DFPT Γ-point phonons, permittivity and Born charges with their ground state (20 atoms, 45 k-points, further k-points of its own for the field's response): 4 s on one H100 GPU.", "pydefect, finite-size charge corrections, 15 runs: 2 to 3 s each on 4 vCPUs (AMD EPYC), summing to 32 s.", "Its runs, timed or not, include those on the perfect crystal, and any on an element, but not those behind its hull of competing phases."]}}